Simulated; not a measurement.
{"formula": "C13H13N3O3", "space_group": "P2_1", "property": "orbital make-up of the electronic states", "method": {"name": "r²SCAN+rVV10, with Löwdin's projections of the states", "program": "our DFT code", "known_error": "In our tests on 61 crystals, our DFT code and VASP agreed within 0.05 eV on a centre and 1 point on a share nine times in ten, but another choice of orbitals often changes a share by 10 to 60% of itself, and typically moves a centre by 0.1 eV, or by 0.3 for an early metal's d and 0.7 for a metal's p."}, "notes": ["Our DFT code projects the states on free atoms' orbitals, made orthogonal by Löwdin's method, and our own script averages over energy, so counts and shares are approximate.", "A shell's centre is the mean energy of the middle 80% of its filled states, over all its element's atoms, and its marks are the means around their 10% and 90% points. Its count includes its share of the bonds, so a formally empty shell has one too.", "Energies are from the valence-band top, and states are counted down to −12 eV. A shell may have gaps between its marks, so its centre is a mean and needn't be a level. Weight in a distant band can pull a mark far out, and the centre too.", "The shares of the highest filled and the lowest empty state are means over any states that are degenerate with them. Those within 0.3 eV can differ, since a flatter band nearby can outweigh that state.", "The rest of the states lies in shells that aren't named, such as most elements' outer s, or in no orbital, as between the atoms.", "The remaining notes are on the crystal's structure and ground state.", "In a crystal of molecules, the gap in r²SCAN+rVV10 was typically 35 to 45% narrower than by G₀W₀ in our tests."], "caution": "Some of these results are doubtful; see the notes after them.", "values": {"filled_shells": {"C 2p": {"electrons_per_atom": 2.7, "centre_eV": -4.81, "lower_mark_eV": -9.5, "upper_mark_eV": -1.0}, "H 1s": {"electrons_per_atom": 0.6, "centre_eV": -6.15, "lower_mark_eV": -10.1, "upper_mark_eV": -2.8}, "O 2p": {"electrons_per_atom": 4.7, "centre_eV": -3.47, "lower_mark_eV": -7.6, "upper_mark_eV": -0.6}, "N 2p": {"electrons_per_atom": 3.6, "centre_eV": -5.35, "lower_mark_eV": -10.3, "upper_mark_eV": -1.2}}, "shares_within_0.3_eV_of_the_valence_band_top_percent": {"C 2p": 97, "O 2p": 2}, "shares_within_0.3_eV_of_the_conduction_band_bottom_percent": {"C 2p": 61, "N 2p": 26, "O 2p": 9, "H 1s": 1, "the rest": 4}, "shares_of_the_highest_filled_state_percent": {"C 2p": 99, "O 2p": 1}, "shares_of_the_lowest_empty_state_percent": {"C 2p": 61, "N 2p": 24, "O 2p": 10, "H 1s": 1, "the rest": 4}}, "structure": {"cell": {"a": 5.981, "b": 3.766, "c": 25.481, "beta": 91.27}, "sites": [["C", "2a", 0.0277, 0.0536, 0.4097], ["C", "2a", 0.0747, 0.3278, 0.8327], ["C", "2a", 0.0852, 0.8901, 0.363], ["C", "2a", 0.1316, 0.5, 0.7867], ["C", "2a", 0.1654, 0.1194, 0.9224], ["C", "2a", 0.1853, 0.0887, 0.4504], ["C", "2a", 0.2351, 0.2914, 0.8726], ["C", "2a", 0.302, 0.7622, 0.3568], ["C", "2a", 0.3646, 0.5864, 0.307], ["C", "2a", 0.4016, 0.9623, 0.4441], ["C", "2a", 0.4506, 0.4188, 0.8642], ["C", "2a", 0.4594, 0.7986, 0.3976], ["C", "2a", 0.4934, 0.5832, 0.8167], ["H", "2a", 0.0375, 0.3573, 0.6686], ["H", "2a", 0.009, 0.5388, 0.7554], ["H", "2a", 0.0918, 0.7225, 0.1626], ["H", "2a", 0.1396, 0.6586, 0.5859], ["H", "2a", 0.1397, 0.2188, 0.4866], ["H", "2a", 0.1729, 0.7514, 0.003], ["H", "2a", 0.1762, 0.1301, 0.0347], ["H", "2a", 0.396, 0.8413, 0.7271], ["H", "2a", 0.3429, 0.1888, 0.1922], ["H", "2a", 0.3735, 0.197, 0.6076], ["H", "2a", 0.4144, 0.8893, 0.1071], ["H", "2a", 0.4611, 0.2729, 0.9631], ["H", "2a", 0.5256, 0.9944, 0.4754], ["O", "2a", 0.0166, 0.4635, 0.0745], ["O", "2a", 0.2354, 0.5505, 0.2694], ["O", "2a", 0.4263, 0.9726, 0.6926], ["N", "2a", 0.2687, -0.0314, 0.0111], ["N", "2a", 0.3087, 0.1452, 0.9636], ["N", "2a", 0.3368, 0.6266, 0.7792]], "relaxed_in": "r²SCAN+rVV10", "starting_structure": "a measured one from the Crystallography Open Database"}, "ground_state": {"method": "r²SCAN+rVV10", "program": "our DFT code", "energy_above_hull_meV_per_atom": 210, "magnetic_order": "none"}, "notes_on_the_results": {"notes": ["What a shell has below the lowest energy that is counted, as in the 2s bands of N, O and F, is left out, so its count can be short. That limit may run through a band here, so the marks and centres of H 1s and N 2p may depend on it.", "The remaining notes are on the crystal's structure and ground state.", "Its volume ends 7% smaller than in the measured structure from which it began. The calculation leaves out thermal and zero-point expansion."]}, "run_times": {"this_property": ["Our DFT code, r²SCAN+rVV10 single point with density of states (64 atoms, 105 k-points, 450-point k-mesh for the density of states): 5.3 min on 16 vCPUs (Intel Xeon)."]}}